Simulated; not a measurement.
{"material": "Sb on N-terminated diamond(110)", "family": "contacts to diamond", "design": {"semiconductor": "diamond", "face": "(110)", "contact": "Sb", "termination": "N"}, "name": "Sb on N-terminated diamond(110)", "semiconductor": "diamond", "semiconductor_face": "(110)", "contact": "Sb", "contact_structure": "arsenic type", "contact_space_group": "R-3m", "spin": "none, so any magnetic order is left out", "terminating_element": "N", "segregated_element": null, "method": "Periodic cells of alternating semiconductor and contact, each with two interfaces and its own orientation of the contact, which takes the strain. The learned potential PET-MAD chose each cell's endings and arrangement. Our DFT code then relaxed all but the semiconductor's middle in r²SCAN (PAW, 480 eV). A barrier joins r²SCAN's Fermi level to the bulk's HSE06 band edges through the electrostatic potential in that middle, with spin–orbit coupling in the valence edge. It and the interface energy are means of the cell's two interfaces. The interface energy is against the bulk semiconductor and the strained contact, whose strain energy is the learned potential's, at the chemical potentials given, which are in the middle of any range that is left free, and against the pure element for any added atoms. That with no reservoir has each cell at the potentials that favour it least, of those that the two crystals allow. A relaxation has settled once its forces are under 0.12 eV/Å and the next step promises under 0.03 eV, or once they are under 0.35 eV/Å and two steps have gained under 0.03 eV.", "check_against_measurements": {"summary": "This method failed its comparison with measurements on such contacts. Against published hole barriers of 38 contacts on bare or terminated diamond, it was 0.62 eV off (root mean square), and 0.31 eV too high on average. The difference between two contacts or terminations was 0.66 eV off, which ties with the 0.67 eV of predicting none. Compounds and interface energies are unchecked. That comparison came before terminated faces were made to keep their order, and a rerun of most of those cases was no better. The calculated gap is 5.30 eV, against a measured 5.47 (as quoted by Baumann and Nemanich, Journal of Applied Physics 83, 2072, 1998). So these values are this method's, and aren't known to be a real contact's.", "properties": {}}, "notes": ["with one cell, the barrier is that of the arrangement found, and another search could give a different one", "every interface is clean and at 0 K; the search lets the outer 3 to 4 Å of each crystal mix, which for a reactive metal can take up most or all of the contact, as that may be only 11 Å thick", "the search is short and can miss the lowest arrangement, and the barriers have no image lowering or band bending", "the k-mesh is shifted to leave out the zone's centre, so states at a band's very edge aren't sampled; a negative barrier means that the Fermi level lies in the band, and its size is rough", "VASP supplied the band edges' small steps from the k-mesh to the true extrema, and the spin–orbit shift", "each face has one terminating atom for each of its outer atoms, and the search favoured arrangements that keep that layer on it under the contact"], "electron_barrier_eV": 1.76, "hole_barrier_eV": 3.54, "hse06_band_gap_eV": 5.3, "interface_energy_J_per_m2": 6.25, "interface_energy_with_no_reservoir_J_per_m2": 6.25, "values_are": "means over the cells", "cells_without_a_result": 0, "barrier_standard_error_eV": 0.17, "barrier_standard_error_is": "from the 0.17 eV by which such a contact's cells usually scatter", "chemical_potentials_against_the_elements_eV": {"C": 0.0, "Sb": 0.0}, "cells": [{"contact_face": "(01-12)", "contact_strains_percent": [-5.3, -5.3], "area_angstrom2": 53.8, "formula": "C156N24Sb30", "electron_barrier_eV": 1.76, "hole_barrier_eV": 3.54, "interface_energy_J_per_m2": 6.25, "k_mesh": [6, 2, 1], "largest_force_eV_per_angstrom": 0.194, "relaxation_settled": true, "thickest_mixed_layer_angstrom": 0.0, "contact_atoms": 30, "contact_atoms_over_3.6_angstrom_from_the_semiconductors": 30, "structure_from_the_learned_potential": {"lattice_angstrom": [[2.518, 3.561, 0.0], [-10.071, 7.121, 0.0], [0.819, -2.25, 36.265]], "species": ["Sb", "Sb", "Sb", "Sb", "Sb", "Sb", "N", "N", "N", "N", "N", "N", "N", "N", "N", "N", "N", "N", "C", "C", "C", "C", "C", "C", "C", "C", "C", "C", "C", "C", "C", "C", "C", "C", "C", "C", "C", "C", "C", "C", "C", "C", "C", "C", "C", "C", "C", "C", "C", "C", "C", "C", "C", "C", "C", "C", "C", "C", "C", "C", "C", "C", "C", "C", "C", "C", "C", "C", "C", "C", "C", "C", "C", "C", "C", "C", "C", "C", "C", "C", "C", "C", "C", "C", "C", "C", "C", "C", "C", "C", "C", "C", "C", "C", "C", "C", "C", "C", "C", "C", "C", "C", "C", "C", "C", "C", "C", "C", "C", "C", "C", "C", "C", "C", "C", "C", "C", "C", "C", "C", "C", "C", "C", "C", "C", "C", "C", "C", "C", "C", "C", "C", "C", "C", "C", "C", "C", "C", "C", "C", "C", "C", "C", "C", "C", "C", "C", "C", "C", "C", "C", "C", "C", "C", "C", "C", "C", "C", "C", "C", "C", "C", "C", "C", "C", "C", "C", "C", "C", "C", "C", "C", "C", "C", "N", "N", "N", "N", "N", "N", "N", "N", "N", "N", "N", "N", "Sb", "Sb", "Sb", "Sb", "Sb", "Sb", "Sb", "Sb", "Sb", "Sb", "Sb", "Sb", "Sb", "Sb", "Sb", "Sb", "Sb", "Sb", "Sb", "Sb", "Sb", "Sb", "Sb", "Sb"], "cartesian_positions_angstrom": [[-5.576, 5.803, -11.333], [-2.218, 3.436, -11.336], [-8.93, 8.18, -11.361], [0.845, 4.199, -11.346], [-2.519, 6.568, -11.324], [-5.872, 8.937, -11.334], [-7.552, 10.667, -8.136], [-8.813, 8.024, -8.144], [-1.258, 4.462, -8.143], [-1.261, 0.898, -8.138], [-0.006, 3.545, -8.138], [-5.041, 7.11, -8.14], [-2.519, 3.553, -8.139], [-6.299, 4.458, -8.144], [-7.553, 7.114, -8.142], [-6.293, 8.024, -8.137], [-3.78, 4.462, -8.146], [-5.039, 3.55, -8.14], [-7.556, 9.789, -6.937], [-8.817, 8.893, -6.936], [-1.258, 1.774, -6.936], [-5.038, 6.234, -6.938], [-6.291, 8.9, -6.936], [-1.261, 5.338, -6.94], [-3.782, 5.334, -6.941], [-0.002, 2.675, -6.934], [-6.296, 5.333, -6.94], [-2.518, 2.671, -6.942], [-7.55, 6.239, -6.937], [-2.523, 6.231, -6.941], [-8.81, 8.013, -5.664], [-1.254, 0.891, -5.665], [0.002, 3.558, -5.664], [-6.297, 4.453, -5.666], [-10.067, 7.115, -5.669], [-5.036, 7.115, -5.667], [-2.518, 3.556, -5.671], [-1.259, 4.454, -5.671], [-3.78, 4.451, -5.668], [-7.548, 7.121, -5.666], [-6.29, 8.017, -5.666], [-5.038, 3.554, -5.671], [0.004, 2.668, -4.403], [-5.035, 6.23, -4.404], [-1.257, 1.782, -4.403], [1.263, 1.782, -4.404], [-2.516, 2.67, -4.406], [-7.55, 6.23, -4.406], [-3.775, 5.342, -4.406], [-6.292, 8.903, -4.403], [-6.292, 5.342, -4.403], [-7.55, 9.791, -4.404], [-1.256, 5.341, -4.407], [-2.516, 6.23, -4.405], [-7.553, 7.121, -3.147], [-6.294, 8.011, -3.147], [-2.518, 7.121, -3.147], [-3.777, 4.451, -3.147], [-5.036, 7.121, -3.147], [-3.777, 8.011, -3.147], [-2.518, 3.561, -3.147], [-1.259, 4.451, -3.147], [-7.553, 10.682, -3.147], [-8.812, 8.011, -3.147], [0.0, 3.561, -3.147], [-1.259, 0.89, -3.147], [-6.294, 8.902, -1.888], [-7.553, 6.231, -1.888], [-3.777, 5.341, -1.888], [-2.518, 6.231, -1.888], [-6.294, 5.341, -1.888], [-5.036, 6.231, -1.888], [-1.259, 5.341, -1.888], [-2.518, 2.67, -1.888], [-8.812, 8.902, -1.888], [-7.553, 9.792, -1.888], [-1.259, 1.78, -1.888], [0.0, 2.67, -1.888], [-7.553, 7.121, -0.629], [-6.294, 8.011, -0.629], [-2.518, 7.121, -0.629], [-3.777, 4.451, -0.629], [-5.036, 7.121, -0.629], [-3.777, 8.011, -0.629], [-2.518, 3.561, -0.629], [-1.259, 4.451, -0.629], [-7.553, 10.682, -0.629], [-8.812, 8.011, -0.629], [0.0, 3.561, -0.629], [1.259, 4.451, -0.629], [-6.294, 8.902, 0.629], [-7.553, 6.231, 0.629], [-3.777, 5.341, 0.629], [-2.518, 6.231, 0.629], [-6.294, 5.341, 0.629], [-5.036, 6.231, 0.629], [-1.259, 5.341, 0.629], [-2.518, 2.67, 0.629], [-8.812, 8.902, 0.629], [-7.553, 9.792, 0.629], [-1.259, 1.78, 0.629], [0.0, 2.67, 0.629], [-7.553, 7.121, 1.888], [-6.294, 8.011, 1.888], [-2.518, 7.121, 1.888], [-3.777, 4.451, 1.888], [-5.036, 7.121, 1.888], [-3.777, 8.011, 1.888], [-2.518, 3.561, 1.888], [-1.259, 4.451, 1.888], [-7.553, 10.682, 1.888], [-8.812, 8.011, 1.888], [0.0, 3.561, 1.888], [1.259, 4.451, 1.888], [-6.294, 8.902, 3.147], [-7.553, 6.231, 3.147], [-3.777, 5.341, 3.147], [-2.518, 6.231, 3.147], [-6.294, 5.341, 3.147], [-5.036, 6.231, 3.147], [-1.259, 5.341, 3.147], [-2.518, 2.67, 3.147], [-8.812, 8.902, 3.147], [-7.553, 9.792, 3.147], [-1.259, 1.78, 3.147], [0.0, 2.67, 3.147], [-0.002, 3.561, 4.405], [-6.297, 8.01, 4.406], [-5.033, 3.56, 4.409], [-7.555, 7.12, 4.408], [-8.814, 8.008, 4.405], [-1.259, 4.449, 4.405], [-2.516, 3.56, 4.406], [-5.036, 7.121, 4.41], [-0.001, -0.001, 4.407], [1.257, 4.446, 4.404], [-3.774, 4.448, 4.403], [-6.293, 4.448, 4.405], [-1.26, 1.779, 5.659], [-0.006, 2.675, 5.665], [-2.517, 2.67, 5.662], [-6.296, 8.904, 5.663], [-1.258, 5.34, 5.662], [-7.552, 6.23, 5.666], [-2.517, 6.227, 5.664], [1.252, 1.786, 5.657], [-7.558, 9.791, 5.666], [-5.032, 6.232, 5.672], [-3.775, 5.339, 5.658], [-6.291, 5.341, 5.663], [-0.003, 3.563, 6.927], [-1.258, 0.894, 6.923], [-7.558, 7.117, 6.928], [-2.513, 7.117, 6.924], [-6.3, 8.016, 6.925], [0.002, -0.002, 6.928], [-2.519, 3.552, 6.928], [-3.775, 8.014, 6.928], [-8.813, 8.019, 6.92], [-1.265, 4.456, 6.926], [-3.773, 4.457, 6.924], [-5.039, 7.122, 6.934], [-7.556, 6.239, 8.201], [-7.552, 9.795, 8.196], [0.0, 2.677, 8.196], [-1.257, 1.78, 8.194], [-2.522, 6.232, 8.194], [-8.812, 8.9, 8.193], [-6.296, 5.343, 8.195], [-3.776, 5.333, 8.201], [-6.295, 8.896, 8.199], [-2.52, 2.674, 8.202], [-1.261, 5.337, 8.198], [-5.033, 6.234, 8.202], [-1.259, 0.905, 9.397], [-7.554, 7.117, 9.402], [-10.07, 7.115, 9.398], [-8.81, 8.025, 9.396], [0.001, 3.552, 9.4], [-2.518, 7.104, 9.398], [-3.78, 4.461, 9.405], [-6.29, 4.464, 9.395], [-1.256, 4.467, 9.405], [-6.294, 8.025, 9.407], [-5.034, 7.116, 9.4], [-2.52, 3.557, 9.401], [-1.38, 1.166, 12.624], [-8.095, 5.917, 12.6], [-4.74, 3.548, 12.619], [-5.038, 6.683, 12.617], [-1.677, 4.308, 12.625], [-8.398, 9.052, 12.609], [-4.628, 3.707, 15.584], [-7.986, 6.08, 15.567], [-1.269, 1.329, 15.59], [-1.798, 4.143, 15.586], [-5.156, 6.521, 15.582], [-8.512, 8.892, 15.576], [-5.03, 6.711, 18.774], [-8.387, 9.084, 18.762], [-1.674, 4.339, 18.788], [-4.752, 3.546, 18.779], [-8.108, 5.918, 18.757], [-1.396, 1.172, 18.773], [-7.994, 6.088, 21.946], [-1.282, 1.344, 21.97], [-4.637, 3.716, 21.972], [-5.164, 6.528, 21.966], [-8.525, 8.903, 21.964], [-1.809, 4.159, 21.972]]}, "structure_relaxed_in_r2scan": {"lattice_angstrom": [[2.518, 3.561, 0.0], [-10.071, 7.121, 0.0], [0.869, -2.198, 36.856]], "species": ["Sb", "Sb", "Sb", "Sb", "Sb", "Sb", "N", "N", "N", "N", "N", "N", "N", "N", "N", "N", "N", "N", "C", "C", "C", "C", "C", "C", "C", "C", "C", "C", "C", "C", "C", "C", "C", "C", "C", "C", "C", "C", "C", "C", "C", "C", "C", "C", "C", "C", "C", "C", "C", "C", "C", "C", "C", "C", "C", "C", "C", "C", "C", "C", "C", "C", "C", "C", "C", "C", "C", "C", "C", "C", "C", "C", "C", "C", "C", "C", "C", "C", "C", "C", "C", "C", "C", "C", "C", "C", "C", "C", "C", "C", "C", "C", "C", "C", "C", "C", "C", "C", "C", "C", "C", "C", "C", "C", "C", "C", "C", "C", "C", "C", "C", "C", "C", "C", "C", "C", "C", "C", "C", "C", "C", "C", "C", "C", "C", "C", "C", "C", "C", "C", "C", "C", "C", "C", "C", "C", "C", "C", "C", "C", "C", "C", "C", "C", "C", "C", "C", "C", "C", "C", "C", "C", "C", "C", "C", "C", "C", "C", "C", "C", "C", "C", "C", "C", "C", "C", "C", "C", "C", "C", "C", "C", "C", "C", "N", "N", "N", "N", "N", "N", "N", "N", "N", "N", "N", "N", "Sb", "Sb", "Sb", "Sb", "Sb", "Sb", "Sb", "Sb", "Sb", "Sb", "Sb", "Sb", "Sb", "Sb", "Sb", "Sb", "Sb", "Sb", "Sb", "Sb", "Sb", "Sb", "Sb", "Sb"], "cartesian_positions_angstrom": [[-5.619, 5.732, -11.776], [-2.254, 3.354, -11.787], [-8.978, 8.116, -11.804], [0.825, 4.161, -11.79], [-2.528, 6.532, -11.793], [-5.897, 8.919, -11.772], [-7.558, 10.671, -8.153], [-8.817, 8.004, -8.149], [-1.256, 4.459, -8.154], [-1.26, 0.89, -8.149], [-0.001, 3.558, -8.151], [-5.035, 7.116, -8.152], [-2.515, 3.565, -8.149], [-6.297, 4.455, -8.151], [-7.554, 7.118, -8.151], [-6.293, 8.012, -8.148], [-3.774, 4.457, -8.151], [-5.036, 3.566, -8.148], [-7.552, 9.796, -6.95], [-8.812, 8.887, -6.953], [-1.256, 1.769, -6.95], [-5.032, 6.243, -6.947], [-6.289, 8.89, -6.948], [-1.258, 5.335, -6.951], [-3.774, 5.332, -6.949], [0.002, 2.68, -6.949], [-6.292, 5.33, -6.948], [-2.514, 2.681, -6.953], [-7.55, 6.242, -6.948], [-2.518, 6.245, -6.951], [-8.817, 8.014, -5.668], [-1.26, 0.893, -5.668], [-0.001, 3.559, -5.668], [-6.292, 4.452, -5.666], [-10.075, 7.115, -5.669], [-5.036, 7.119, -5.664], [-2.514, 3.555, -5.67], [-1.258, 4.456, -5.67], [-3.772, 4.451, -5.669], [-7.555, 7.122, -5.668], [-6.295, 8.015, -5.663], [-5.032, 3.557, -5.666], [0.001, 2.672, -4.408], [-5.03, 6.229, -4.405], [-1.256, 1.78, -4.407], [1.258, 1.78, -4.406], [-2.513, 2.672, -4.406], [-7.549, 6.233, -4.408], [-3.771, 5.339, -4.408], [-6.291, 8.905, -4.404], [-6.291, 5.341, -4.406], [-7.554, 9.79, -4.405], [-1.254, 5.341, -4.407], [-2.513, 6.23, -4.406], [-7.553, 7.121, -3.147], [-6.294, 8.011, -3.147], [-2.518, 7.121, -3.147], [-3.777, 4.451, -3.147], [-5.036, 7.121, -3.147], [-3.777, 8.011, -3.147], [-2.518, 3.561, -3.147], [-1.259, 4.451, -3.147], [-7.553, 10.682, -3.147], [-8.812, 8.011, -3.147], [0.0, 3.561, -3.147], [-1.259, 0.89, -3.147], [-6.294, 8.902, -1.888], [-7.553, 6.231, -1.888], [-3.777, 5.341, -1.888], [-2.518, 6.231, -1.888], [-6.294, 5.341, -1.888], [-5.036, 6.231, -1.888], [-1.259, 5.341, -1.888], [-2.518, 2.67, -1.888], [-8.812, 8.902, -1.888], [-7.553, 9.792, -1.888], [-1.259, 1.78, -1.888], [0.0, 2.67, -1.888], [-7.553, 7.121, -0.629], [-6.294, 8.011, -0.629], [-2.518, 7.121, -0.629], [-3.777, 4.451, -0.629], [-5.036, 7.121, -0.629], [-3.777, 8.011, -0.629], [-2.518, 3.561, -0.629], [-1.259, 4.451, -0.629], [-7.553, 10.682, -0.629], [-8.812, 8.011, -0.629], [0.0, 3.561, -0.629], [1.259, 4.451, -0.629], [-6.294, 8.902, 0.629], [-7.553, 6.231, 0.629], [-3.777, 5.341, 0.629], [-2.518, 6.231, 0.629], [-6.294, 5.341, 0.629], [-5.036, 6.231, 0.629], [-1.259, 5.341, 0.629], [-2.518, 2.67, 0.629], [-8.812, 8.902, 0.629], [-7.553, 9.792, 0.629], [-1.259, 1.78, 0.629], [0.0, 2.67, 0.629], [-7.553, 7.121, 1.888], [-6.294, 8.011, 1.888], [-2.518, 7.121, 1.888], [-3.777, 4.451, 1.888], [-5.036, 7.121, 1.888], [-3.777, 8.011, 1.888], [-2.518, 3.561, 1.888], [-1.259, 4.451, 1.888], [-7.553, 10.682, 1.888], [-8.812, 8.011, 1.888], [0.0, 3.561, 1.888], [1.259, 4.451, 1.888], [-6.294, 8.902, 3.147], [-7.553, 6.231, 3.147], [-3.777, 5.341, 3.147], [-2.518, 6.231, 3.147], [-6.294, 5.341, 3.147], [-5.036, 6.231, 3.147], [-1.259, 5.341, 3.147], [-2.518, 2.67, 3.147], [-8.812, 8.902, 3.147], [-7.553, 9.792, 3.147], [-1.259, 1.78, 3.147], [0.0, 2.67, 3.147], [0.001, 3.561, 4.408], [-6.293, 8.012, 4.406], [-5.04, 3.563, 4.406], [-7.552, 7.123, 4.404], [-8.812, 8.011, 4.406], [-1.259, 4.452, 4.41], [-2.519, 3.563, 4.405], [-5.037, 7.119, 4.407], [0.0, -0.002, 4.408], [1.261, 4.452, 4.408], [-3.78, 4.451, 4.405], [-6.3, 4.451, 4.406], [-1.258, 1.779, 5.669], [-0.0, 2.67, 5.668], [-2.517, 2.673, 5.666], [-6.29, 8.901, 5.663], [-1.261, 5.346, 5.666], [-7.552, 6.234, 5.664], [-2.522, 6.232, 5.665], [1.259, 1.78, 5.664], [-7.55, 9.788, 5.665], [-5.036, 6.229, 5.665], [-3.778, 5.337, 5.666], [-6.296, 5.342, 5.663], [-0.003, 3.56, 6.927], [-1.258, 0.889, 6.93], [-7.553, 7.122, 6.923], [-2.522, 7.117, 6.926], [-6.294, 8.015, 6.924], [0.003, -0.007, 6.927], [-2.518, 3.559, 6.929], [-3.779, 8.014, 6.924], [-8.813, 8.014, 6.926], [-1.26, 4.457, 6.926], [-3.781, 4.451, 6.928], [-5.036, 7.117, 6.926], [-7.555, 6.243, 8.204], [-7.552, 9.799, 8.21], [-0.003, 2.681, 8.209], [-1.26, 1.769, 8.21], [-2.519, 6.243, 8.21], [-8.814, 8.891, 8.208], [-6.294, 5.332, 8.206], [-3.776, 5.328, 8.211], [-6.294, 8.889, 8.208], [-2.516, 2.684, 8.211], [-1.257, 5.334, 8.209], [-5.034, 6.239, 8.207], [-1.258, 0.888, 9.408], [-7.554, 7.121, 9.405], [-10.072, 7.115, 9.409], [-8.814, 8.011, 9.408], [0.0, 3.558, 9.41], [-2.52, 7.12, 9.411], [-3.776, 4.45, 9.412], [-6.295, 4.456, 9.409], [-1.255, 4.456, 9.408], [-6.293, 8.012, 9.41], [-5.035, 7.119, 9.405], [-2.513, 3.562, 9.41], [-1.397, 1.16, 12.964], [-8.122, 5.907, 12.92], [-4.765, 3.534, 12.965], [-5.042, 6.71, 12.954], [-1.672, 4.335, 12.955], [-8.391, 9.083, 12.93], [-4.629, 3.724, 15.899], [-7.987, 6.1, 15.86], [-1.274, 1.353, 15.894], [-1.806, 4.158, 15.894], [-5.162, 6.532, 15.888], [-8.52, 8.906, 15.87], [-5.028, 6.699, 19.011], [-8.396, 9.079, 18.996], [-1.672, 4.324, 19.002], [-4.738, 3.539, 19.014], [-8.107, 5.92, 18.983], [-1.392, 1.173, 19.009], [-7.973, 6.086, 22.111], [-1.263, 1.341, 22.122], [-4.616, 3.713, 22.13], [-5.148, 6.519, 22.133], [-8.509, 8.894, 22.12], [-1.795, 4.148, 22.118]]}}], "run_times": ["structure search with the learned potential PET-MAD (210 atoms): 1,139 s on 16 vCPUs (AMD EPYC).", "r²SCAN relaxation in our DFT code (210 atoms): 673 s on 16 vCPUs (Intel Xeon).", "r²SCAN single point in our DFT code (210 atoms): 833 s on 16 vCPUs (Intel Xeon)."]}